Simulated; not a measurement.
{"formula": "Na3Ag3CuCl8", "space_group": "C2/m", "property": "magnetic ground state among collinear orders", "method": {"name": "r²SCAN+U (U = 3 eV on Cu)", "program": "dft", "known_error": "It can choose the wrong order, or give one to a crystal that really has none, and on three antiferromagnets of divalent Cu in our tests, r²SCAN with a U made the strongest coupling 1.3 to 1.9 times the measured one. Its competing phases and elements may have used any of our builds. Put on one zero, their energies agreed within 0.13 meV per atom in nine of ten, but about one magnetic run in fifty ended in another state."}, "notes": ["The moments are spins alone, and a site's is that within a sphere whose radius is about 0.4 of its atom's shortest bond.", "A label such as Cl3 counts that element's sites, in the structure's order.", "In our tests on five chlorides and bromides, the gap in r²SCAN with a U was up to 1.5 eV too narrow.", "Where Cu is beyond divalent, the gap and the moments can be false: r²SCAN with a U gave both to LaCuO₃, whose films are paramagnetic metals (Wang et al., arXiv:2504.07369, 2025)."], "caution": "Some of these results are doubtful; see the notes after them.", "structure": {"cell": {"a": 13.576, "b": 7.829, "c": 7.709, "beta": 123.94}, "sites": [["Na", "2a", 0, 0, 0], ["Na", "4f", 0.25, 0.25, 0.5], ["Ag", "2d", 0, 0.5, 0.5], ["Ag", "4e", 0.25, 0.25, 0], ["Cu", "2b", 0, 0.5, 0], ["Cl", "4i", 0.2459, 0, 0.7551], ["Cl", "4i", 0.2489, 0, 0.2506], ["Cl", "8j", 0.0021, 0.2894, 0.2163]], "relaxed_in": "r²SCAN+U (U = 3 eV on Cu)", "starting_structure": "a calculated one from the Alexandria database"}, "values": {"magnetic_order": "antiferromagnetic", "kind_of_order_is_decided_in_this_method": true, "net_moment_μB_per_formula_unit": 0.0, "site_moments_μB": {"Cu": [0.6, -0.6], "Cl3": [0.08, -0.08]}, "list_of_orders": [{"order": "the ground state's order (spins opposed in all of the Cu–Cu pairs at 7.71 Å and 2/3 at 7.83 Å)", "energy_meV_per_magnetic_atom": -1.5}, {"order": "spins opposed in all of the Cu–Cu pairs at 7.71 Å and none at 7.83 Å", "energy_meV_per_magnetic_atom": -1.3}, {"order": "spins opposed in none of the Cu–Cu pairs at 7.71 Å and 2/3 at 7.83 Å", "energy_meV_per_magnetic_atom": -0.2}, {"order": "parallel spins", "energy_meV_per_magnetic_atom": 0}]}, "ground_state": {"method": "r²SCAN+U", "program": "dft", "energy_above_hull_meV_per_atom": 21}, "notes_on_the_results": {"notes": ["By their coarse meshes of k-points, the list's energies can be several meV off.", "Spins are opposed in all of the Cu–Cu pairs at 7.71 Å and in 2/3 at 7.83 Å. The spins form alternating (1 1 −1) layers, 5.5 Å apart. With its spins parallel, the net moment is 1.00 μB per formula unit, which counts the spin outside the spheres too. The spins lie 7.7 Å or more apart and hardly couple, so they would be paramagnetic at all but the lowest temperatures.", "This is the lowest state found from seven collinear starts. The list's distances and energies, per Cu, are from rougher runs with fewer k-points, on the structure relaxed from parallel spins. With the full k-points, and relaxed only where that promised a gain, this state lies 1.5 meV per Cu below parallel spins. Relaxing this order promised next to no gain, so its structure is the one to which the parallel start relaxed. The list leaves out the state without moments, which lies at +419.", "The electrons with a U may settle in several states, and this is the lowest that a search found in this cell."]}}